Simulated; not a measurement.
{"formula": "Ni7B3", "space_group": "P6_3mc", "property": "plasma frequency and Fermi velocity", "method": {"name": "r²SCAN", "program": "The DFT code and BoltzTraP2 26.3.1", "known_error": "In our tests on 28 metals, its plasma frequencies missed the measured ones by 13% in the median and were mostly too high, most of all in the magnets Fe and FeSn, at 1.7 and 2.6 times the measured."}, "notes": ["BoltzTraP2 interpolated the bands from 1650 irreducible k-points. The sums over the Fermi surface are at 300 K, without spin–orbit coupling. The plasma frequency is Drude's, unscreened. All electrons are taken to have one mean free path λ, which isn't calculated. Correlations that make electrons heavier are left out."], "structure": {"cell": {"a": 6.914, "c": 4.32}, "sites": [["Ni", "2b", "1/3", "2/3", 0], ["Ni", "6c", 0.1238, 0.8762, 0.1956], ["Ni", "6c", 0.4561, 0.5439, 0.502], ["B", "6c", 0.189, 0.811, 0.7739]], "relaxed_in": "r²SCAN", "starting_structure": "a calculated one from the Open Quantum Materials Database"}, "values": {"plasma_frequency_eV": 3.07, "rms_fermi_velocity_1e5_m_per_s": 2.56, "resistivity_times_mean_free_path_1e-16_ohm_m2": 14.3, "lowest_plasma_frequency_eV": 2.38, "highest_plasma_frequency_eV": 4.12, "resistivity_times_mean_free_path_along_best_axis_1e-16_ohm_m2": 8.47, "resistivity_times_mean_free_path_along_worst_axis_1e-16_ohm_m2": 21.9}, "ground_state": {"method": "r²SCAN", "program": "dft", "energy_above_hull_meV_per_atom": 15, "magnetic_order": "none"}, "notes_on_the_results": {"notes": ["The plasma frequency is 2.38 eV in the ab plane and 4.12 along c, with a root mean square of 3.07. On their own k-mesh, these sums have 0.49 states per eV and atom at the Fermi level.", "The resistivity times λ is 21.9 × 10⁻¹⁶ Ω m² in the ab plane and 8.47 along c, with a harmonic mean of 14.3."]}, "run_times": {"this_property": ["r²SCAN single point with band energies, 12 runs (20 atoms, 324 k-points): from 21 s (bands at 48 k-points) to 78 s (bands at 550 k-points) on 16 vCPUs (AMD EPYC), summing to 9.2 min.", "BoltzTraP2, band interpolation and Boltzmann transport, 5 runs (20 atoms, 10 bands): from 4 s (48 irreducible k-points) to 29 s (1,650 irreducible k-points) on 4 vCPUs (AMD EPYC), summing to 50 s.", "Together these used 2.5 vCPU-hours."]}}